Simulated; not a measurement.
{"formula": "LaV2Al20", "space_group": "Fd-3m", "property": "sound speeds, the Debye temperature, and rough estimates of the thermal conductivity", "method": {"name": "Christoffel's equation for sound, starting from the crystal as relaxed in BEEF-vdW", "program": "VASP 6.6.1", "run_in": "BEEF-vdW", "by_quantity": ["Debye temperature, longitudinal speed of sound, transverse speed of sound: BEEF-vdW, from the elastic constants"], "in_general": "The elastic constants, from strained cells in the ground state's own method, give the speeds and the Debye temperature. Cahill's model gives the conductivity of a glass, and Slack's formula a rough one for the crystal, with no scattering calculated and the anharmonicity guessed from Poisson's ratio. In our test on 51 measured crystals, with r²SCAN's elastic constants, Slack's was typically off by a factor of 2.6, either way. The ground state's own program gives the stresses. Our own scripts fit the elastic constants to them, and apply the published formulas."}, "values": {"longitudinal_sound_speed_of_a_polycrystal_in_km/s": 7.23, "shear_sound_speed_of_a_polycrystal_in_km/s": 4.32, "Debye_mean_of_the_sound_speeds_in_km/s": 4.78, "highest_sound_speed_in_any_direction_in_km/s": 7.34, "lowest_sound_speed_in_any_direction_in_km/s": 4.14, "acoustic_impedance_of_a_polycrystal_in_MRayl": 24.3, "Debye_temperature_from_the_elastic_constants_in_K": 556, "least_lattice_thermal_conductivity_at_300_K_by_Cahill's_model_in_W/(m_K)": 1.11, "lattice_thermal_conductivity_at_300_K_by_Slack's_formula_in_W/(m_K)": null}, "structure": {"origin_choice": 2, "cell": {"a": 14.564}, "sites": [["La", "8a", 0.125, 0.125, 0.125], ["V", "16d", 0.5, 0.5, 0.5], ["Al", "16c", 0, 0, 0], ["Al", "48f", 0.4875, 0.125, 0.125], ["Al", "96g", 0.0584, 0.0584, 0.3264]], "relaxed_in": "BEEF-vdW", "starting_structure": "a measured one from the Crystallography Open Database"}, "notes_on_the_results": {"notes": ["Sound, from the elastic constants by VASP's BEEF-vdW: in a polycrystal 7.23 km/s lengthwise and 4.32 in shear, from a bulk modulus of 92.0 GPa, a shear modulus of 62.7 GPa and a density of 3.36 g/cm³. Its acoustic impedance is 24.3 MRayl.", "The three waves' speeds in km/s are 7.09, 4.45 and 4.45 along a. Over all directions they range from 4.14 to 7.34.", "Debye temperature: 556 K, from a mean speed of 4.78 km/s, which is over the single crystal's directions and weights the slowest waves most.", "Cahill's model gives 1.11 W/(m K) at 300 K for the conductivity that its lattice would have as a glass, which is roughly the least that it could have.", "In BEEF-vdW it is a metal, whose electrons carry and scatter heat, so Slack's estimate is left out."]}, "run_times": {"this_calculation": ["The learned potential PET-OMat, finite-difference Hessian to precondition DFT's relaxation, 2 runs (46 atoms): 11 s each on 4 vCPUs (Intel Xeon).", "VASP, BEEF-vdW relaxation in a fixed cell for the elastic constants, 2 runs (46 atoms, 6×6×6 k-mesh, 3 steps): 29 to 42 min each on 32 vCPUs (AMD EPYC).", "Together these used 38 vCPU-hours."]}}